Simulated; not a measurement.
{"formula": "Ce2(SeO3)3", "space_group": "Pnma", "property": "refractive index and optical absorption", "method": {"name": "r²SCAN+U by independent particles, moved to HSE06's gap, without excitons, local fields, phonons or spin–orbit coupling", "program": "dft", "known_error": "We have no test on magnets, and in our tests on 54 other crystals with direct gaps over 1.2 eV, it missed the refractive index measured below the gap by 3% on average."}, "notes": ["Spin–orbit coupling, which is left out, splits a partly filled f shell, and may change the gap and this spectrum markedly.", "The onsets share the error of HSE06's gap. We have no test on such magnets, and in our tests on 44 magnetic insulators of 3d metals HSE06 missed the measured gap by 0.7 eV on average.", "The remaining notes are on the crystal's structure and ground state.", "In our tests on UO₂, CeO₂ and CeF₃, the gap in r²SCAN+U was about 1 to 3 eV too narrow (against the measured gaps in Chen and Kaltsoyannis, J. Phys. Chem. C 126, 11426, 2022; Lukens et al., Chemical Science, 2023; and Itoh et al., Journal of Luminescence, 2009).", "r²SCAN+U can choose the wrong magnetic order, or give one to a crystal that really has none."], "caution": "Some of these results are doubtful; see the notes after them.", "values": {"refractive_index_at_long_wavelengths": 1.86, "electronic_permittivity": 3.45, "refractive_index_at_589_nm": 1.88, "refractive_index_at_589_nm_by_polarisation": {"along a": 1.92, "along b": 1.85, "along c": 1.88}, "birefringence_at_long_wavelengths": 0.062, "birefringence_at_589_nm": 0.065, "abbe_number": 46, "onset_of_direct_absorption_at_1_per_μm_eV": 3.95, "onset_above_band_gap_eV": 0.09, "onset_of_direct_absorption_at_10_per_μm_eV": 6.42, "direct_absorption_at_589_nm_per_μm": 0, "efficiency_of_an_ideal_solar_cell_0.5_μm_thick_by_direct_absorption_percent": 0.0}, "structure": {"cell": {"a": 8.437, "b": 14.233, "c": 7.038}, "sites": [["Ce", "8d", 0.2013, 0.0637, 0.1827], ["Se", "4c", 0.4598, 0.25, 0.4061], ["Se", "8d", 0.0477, 0.1248, 0.6804], ["O", "4c", 0.1601, 0.25, 0.0709], ["O", "8d", 0.0547, 0.6549, 0.7588], ["O", "8d", 0.0755, 0.0408, 0.8536], ["O", "8d", 0.1147, 0.5731, 0.4124], ["O", "8d", 0.2023, 0.0981, 0.5343]], "relaxed_in": "r²SCAN+U (U = 1 eV on Ce)", "starting_structure": "a calculated one from the Materials Project"}, "ground_state": {"method": "r²SCAN+U", "program": "dft", "energy_above_hull_meV_per_atom": 0, "magnetic_order": "ferromagnetic", "kind_of_order_is_decided_in_this_method": false}, "notes_on_the_results": {"notes": ["Every transition is moved up by 1.99 eV, which makes the least direct gap 3.89 eV, as in HSE06. The band gap in HSE06 is 3.87 eV, and without phonons nothing is absorbed between the two.", "The transition across r²SCAN+U's least direct gap, at Γ, is forbidden or nearly so: its Kane energy 2|p|²/m is under 0.01 eV. The first transition at that point whose mean Kane energy is 1 eV or more lies 2.61 eV higher.", "Some polarisation reaches 1 per μm at 3.94 eV, and each has done so by 5.35 eV. But they don't all reach it at once until 5.83 eV. By axis, it is first reached at 3.94 eV along a, 5.34 eV along b and 3.95 eV along c.", "Up to 11 eV, the mean ε₂, smoothed by 0.1 eV, has a peak of 3.7 at 8.2 eV.", "The shift exceeds the gap that it corrects, so the strength of the absorption near the edge is uncertain. Where that absorption is strong, the index is uncertain too, even at long wavelengths. In a magnet one shift for all transitions is crude, and those within an ion's own shell, which colour many such crystals, are missing. r²SCAN+U misplaces the f levels of Ce, so the transitions from or to them are unreliable.", "The remaining notes are on the crystal's structure and ground state.", "The magnetic order is undecided, since the lowest states are too close to rank with confidence."]}, "run_times": {"this_property": ["HSE06 single point with band energies (56 atoms, 8 k-points, bands at 4 k-points, spin-polarised): 52 min on 32 vCPUs (Intel Xeon).", "r²SCAN+U single point with independent-particle optics, 2 runs (56 atoms, 48 k-points, spin-polarised): 6.3 min (1 k-point for the optics, 177 empty bands) and 2.8 h (272 empty bands, k·p interpolation between the k-points) on 16 vCPUs.", "Together these used 74 vCPU-hours."]}}